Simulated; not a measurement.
{"fragment": "CHCHCH", "formula": "C3H3", "face": "CoAl(110)", "about": "Part of a network of reactions for the thermal atomic layer deposition of CoAl on itself. The slab was cut from the crystal at rev-vdW-DF2's lattice (a = 2.839 Å), and is 6.2 Å thick, with its lowest 50% of atoms held and Al and Co outermost. It's the face that NiAl and RhAl have lowest in rev-vdW-DF2, and its surface energy is 5% above that of CoAl's own lowest, (210), at the middle of the film's range of chemical potentials. In rev-vdW-DF2's tests of this slab with Cl, CO and an adatom, a finer k-mesh than the energies' moved an energy of adsorption by up to 0.02 eV (0.8%), a wider cell (where the site was the same) by 0.006 eV (0.3%), and more held layers by 0.04 eV (1.9%), where the percentages are of those energies' mean size. The clean slab has no moment in rev-vdW-DF2, but r²SCAN+rVV10 has a magnetic state that is 41 meV an atom lower, which isn't used.", "method": "Plane-wave PAW DFT. rev-vdW-DF2 made the structures and vibrations, from starts that learned potentials proposed, and r²SCAN+rVV10, optB88-vdW and RPBE are single points on those structures. optB88-vdW is close kin to rev-vdW-DF2, so their agreement shows little, and RPBE has no dispersion, so it binds large fragments too weakly. A star marks what is adsorbed. Each fragment is alone in its cell on a clean face, where a film that grows is crowded and rough. Energies are electronic, with no zero-point energy unless they say so. The slab is Al32Co32, with its lowest 32 atoms held, in a cell of 0.91 nm² by 22.5 Å, with a dipole correction. Its k-mesh is 2×2 shifted for structures and 3×3 shifted for energies, which are extrapolated from a Gaussian smearing of 0.2 eV. Each energy had a search for lower electronic states. rev-vdW-DF2's also tested for a magnet, and the other methods have spin only where it found one. Free molecules and solids were relaxed in rev-vdW-DF2 too, in cells and meshes of their own, and each method has one cutoff for them and the slab. Atoms count as bonded within 1.22 times the sum of their covalent radii plus 0.1 Å, and hollows of different stacking aren't told apart. Wavenumbers are with the slab held still, so by the reduced mass the stretch of a bond to one of its atoms is too low, by up to about half where that atom is much the lighter.", "search": "The learned potential PET-MAD relaxed 112 starts, which were made by docking it at random sites. It then tried 64 changes to the lowest. Another learned potential relaxed 144 more starts. DFT relaxed 5 of the proposed structures.", "known_errors": ["Against 9 binding energies of H, O and small molecules on Ru, Rh and Ir, derived from measurements, the mean absolute error was 0.33 eV (29% of the mean size) in rev-vdW-DF2, 0.49 (43%) in r²SCAN+rVV10, 0.33 (29%) in optB88-vdW and 0.29 (25%) in RPBE. In rev-vdW-DF2, all of them were too strong. RPBE's error is mostly that of NH₃ and two alkanes, which it binds too weakly or not at all. In rev-vdW-DF2, 7 differences between them of over 0.2 eV (0.61 on average) were 25% off, and 100% had the right sign. So rev-vdW-DF2 missed our pass mark (0.2 eV and 25%, with differences under 50% off and 85% right in sign). Trends between faces are barely tested. No measured case had a halogen, a precursor or a large ligand, or was on Mo or a compound.", "A random 75 early fragments were searched again, about three times as hard and from another seed. In rev-vdW-DF2 that found a state over 0.1 eV lower (3% of a mean formation energy) in 6 of them, by at most 0.8 eV. The larger ones among them had had about 50 to 65 starts on PET-MAD, where later ones have 112."], "first_starts_that_became_something_else_on_PET-MAD": {"CHCCH* + H*": 4, "CHCHC* + H*": 3, "cyclo[CHCHCH]*": 1, "CH2CHC*": 1}, "formation_energy_eV": {"reaction": "3 CH4(g) → CHCHCH* + 4.5 H2(g)", "rev-vdW-DF2": 3.13, "r²SCAN+rVV10": 3.34, "optB88-vdW": 3.2, "RPBE": 4.37, "range": "1.24 eV, 35% of their mean size (0.21 eV without RPBE)", "signs": "agree"}, "in_rev-vdW-DF2": {"bonded": "C to 1 Al and 2 Co (×2); C to 1 Co", "bonds_to_the_slab_Å": {"C1–Al(s)": [2.0], "C1–Co(s)": [2.06, 2.15], "C3–Co(s)": [2.05], "C5–Al(s)": [2.0], "C5–Co(s)": [2.06, 2.15]}, "own_bonds_Å": {"C1–H2": 1.13, "C1–C3": 1.43, "C3–H4": 1.1, "C3–C5": 1.43, "C5–H6": 1.13}, "bader_charge_e": -1.7, "bader_charges_e": {"C1": -0.84, "H2": 0.01, "C3": -0.06, "H4": 0.03, "C5": -0.84, "H6": 0.01}, "work_function_eV": {"clean": 5.0, "with_it": 4.58}, "d_band_centre_of_the_bonded_atoms_when_clean_eV": -0.72, "largest_move_of_a_slab_atom_Å": 0.28, "wavenumbers_cm-1": "191 272 338 383 409 415 564 738 773 908 985 1031 1166 1224 1323 2642 2645 2976", "poses_and_their_eV_above_it_on_the_structures_mesh": [["C to 1 Al and 2 Co (×2); C to 1 Co", 0.0], ["C to 2 Al and 1 Co (×2)", 0.0], ["C to 2 Al and 1 Co; C to 1 Co; C to 1 Al and 2 Co", 0.04], ["C to 1 Al and 2 Co; C to 2 Al and 1 Co (×2)", 0.07]], "structure_Å": "C1 0.00 0.00 1.30; H2 -0.11 -1.01 1.80; C3 1.05 0.78 1.88; H4 1.65 0.36 2.71; C5 1.44 2.03 1.30; H6 2.35 2.47 1.79; Al(s) -1.35 0.77 0.04; Co(s) 1.40 0.53 -0.12; Co(s) -0.32 -1.60 -0.10; Al(s) 0.26 3.05 0.04; Co(s) 2.83 2.87 -0.10"}, "run_times": ["a search for a fragment's poses with the learned potential PET-MAD (70 atoms): 321 s on 16 vCPUs (AMD EPYC).", "relaxations with a learned potential, and not DFT (70 atoms): 19 s on one shared H100.", "rev-vdW-DF2 relaxation of a slab, 6 runs (64 to 70 atoms): 17 to 220 s each on 16 vCPUs (AMD EPYC, Intel Xeon).", "rev-vdW-DF2 single point on a slab, with a search for lower electronic states, 4 runs (64 to 70 atoms): 11 to 697 s each on 16 vCPUs (AMD EPYC).", "r²SCAN+rVV10 single point on a slab, with a search for lower electronic states, 2 runs (64 to 70 atoms): 62 to 117 s each on 16 vCPUs (AMD EPYC).", "optB88-vdW single point on a slab, with a search for lower electronic states, 2 runs (64 to 70 atoms): 23 to 48 s each on 16 vCPUs (AMD EPYC).", "RPBE single point on a slab, with a search for lower electronic states, 2 runs (64 to 70 atoms): 15 to 32 s each on 16 vCPUs (AMD EPYC).", "rev-vdW-DF2 force constants of an adsorbate by finite differences in the DFT code (70 atoms): 452 s on 16 vCPUs (AMD EPYC)."]}